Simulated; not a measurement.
{"series": "On fluorides and fluorinated surfaces, Sn(CH₃)₄ hands one CH₃ to a metal atom, and leaves with one of the surface's halogen atoms", "what_changes": "the surface", "about": "These values are gathered from the members' own records, and the series may have further members that aren't given here. A pair of members is compared in the methods that have both. The methods disagree on it if two put it in opposite orders, each by more than any stated margin, and it's otherwise too close to tell if one is within that margin. Signs are counted likewise. A percentage is null where the mean size is within the margin. Agreement between methods doesn't show that they're right.", "quantities": [{"quantity": "the barrier from the lowest earlier minimum on the surface to the saddle, in eV", "methods_and_checks": [{"for": ["HfF₄(100)", "LiF(100)", "fluorinated wurtzite ZnO(10-10), with 11.9 F per nm²"], "about": "A model of a step in thermal atomic layer etching. Materials and reagents are varied systematically, so this pair needn't be a known or workable etch. A star marks what is bound to the surface. Each gas is the one written molecule, though some would condense or form dimers, as those of Al and Ga do strongly. Plane-wave PAW DFT on slabs in the DFT code, with no zero-point terms. A learned potential proposed the structures, r²SCAN+rVV10 converged them, and any other method is a single point on those. This sort missed our check against the temperatures at which chlorosilanes begin to exchange Cl for F on fluoride powders, which tests only an order. Over 14 cases, the path's highest point over the free reagent in r²SCAN+rVV10 put 16 of 22 like pairs (73%) in the measured order, where the mark was 75% and chance gives 50%. No other reagent or sort of surface was tested. Si(CH₃)₄, which doesn't react, lay above SiCl₄ on 5 of the 5 fluorides that have both values, where the mark was 5 of 6. No single step's measured barrier was found. RPBE has no dispersion term, so can put a state that dispersion binds, as it does a large adsorbed molecule, far too high. The methods' agreement is therefore also counted without it. A search with twice the effort and another seed led DFT to a highest saddle or a product over 0.1 eV lower in 8 of 28 repeated cases (by up to 1.19 eV), and to another sort of outcome in 3. On bare oxides alone, it found a lower one in 4 of 7. "}, {"for": ["α-cristobalite SiO₂(101) with 4.9 F per nm²"], "about": "A model of a step in thermal atomic layer etching. Materials and reagents are varied systematically, so this pair needn't be a known or workable etch. A star marks what is bound to the surface. Each gas is the one written molecule, though some would condense or form dimers, as those of Al and Ga do strongly. Plane-wave PAW DFT on slabs in the DFT code, with no zero-point terms. A learned potential proposed the structures, r²SCAN+rVV10 converged them, and any other method is a single point on those. This sort missed our check against the temperatures at which chlorosilanes begin to exchange Cl for F on fluoride powders, which tests only an order. Over 14 cases, the path's highest point over the free reagent in r²SCAN+rVV10 put 16 of 22 like pairs (73%) in the measured order, where the mark was 75% and chance gives 50%. No other reagent or sort of surface was tested. Si(CH₃)₄, which doesn't react, lay above SiCl₄ on 5 of the 5 fluorides that have both values, where the mark was 5 of 6. No single step's measured barrier was found. RPBE has no dispersion term, so can put a state that dispersion binds, as it does a large adsorbed molecule, far too high. The methods' agreement is therefore also counted without it. A value “on a cluster” is a hybrid's on the slab, corrected to the named method on a cluster that is cut from it, and so isn't independent of that hybrid's. A search with twice the effort and another seed led DFT to a highest saddle or a product over 0.1 eV lower in 8 of 28 repeated cases (by up to 1.19 eV), and to another sort of outcome in 3. On bare oxides alone, it found a lower one in 4 of 7. "}], "members": [{"member": "HfF₄(100)", "note": "F* + Sn(CH₃)₄ → CH₃* + SnF(CH₃)₃. Sn goes to a terminal F of the same Hf atom. In r²SCAN+rVV10 this path's own products lie 1.4 eV above the saddle.", "r²SCAN+rVV10": 0.44, "HSE06-D3(BJ)": 0.43, "rev-vdW-DF2": 0.42, "RPBE": 0.34, "ωB97M-V": 0.47}, {"member": "LiF(100)", "note": "F* + Sn(CH₃)₄ → CH₃* + SnF(CH₃)₃. Sn goes to a bridging F of the same Li atom. A learned potential found a lower route with no saddle. In r²SCAN+rVV10 this path's own products lie 0.1 eV above the saddle. Its own record lists a doubt.", "r²SCAN+rVV10": 2.7, "HSE06-D3(BJ)": 2.85, "rev-vdW-DF2": 2.69, "RPBE": 2.69, "ωB97M-V": 2.83}, {"member": "fluorinated wurtzite ZnO(10-10), with 11.9 F per nm²", "note": "F* + Sn(CH₃)₄ → CH₃* + SnF(CH₃)₃. Sn goes to a bridging F of the same Zn atom. In r²SCAN+rVV10 this path's own products lie 0.3 eV above the saddle. It's on the prepared surface, which can rebuild to a lower form. Its own record lists a doubt.", "r²SCAN+rVV10": 0.73, "HSE06-D3(BJ)": 0.94, "rev-vdW-DF2": 0.77, "RPBE": 1.2}, {"member": "α-cristobalite SiO₂(101) with 4.9 F per nm²", "note": "F* + Sn(CH₃)₄ → CH₃* + SnF(CH₃)₃. Sn goes to a terminal F of the same Si atom.", "r²SCAN+rVV10": 1.77, "CCSD(T) on a cluster": 2.02, "HSE06-D3(BJ)": 1.87, "rev-vdW-DF2": 1.72, "RPBE": 1.91, "ωB97M-V": 1.83}], "agreement": {"margin": 0.03, "all methods but RPBE and CCSD(T) on a cluster": {"on_each_member's_sign": {"agree": 4, "disagree": 0}, "on_each_pair's_order": {"agree": 6, "disagree": 0}}, "all methods": {"on_each_member's_sign": {"agree": 4, "disagree": 0}, "on_each_pair's_order": {"agree": 6, "disagree": 0}}, "HSE06-D3(BJ) against r²SCAN+rVV10": {"on_each_member's_sign": {"agree": 4, "disagree": 0}, "on_each_pair's_order": {"agree": 6, "disagree": 0}, "mean_difference": 0.112, "mean_absolute_difference_as_percent_of_the_mean_size": 8.3, "mean_absolute_difference_in_changes_between_members_as_percent_of_their_mean_size": 9.1}, "rev-vdW-DF2 against r²SCAN+rVV10": {"on_each_member's_sign": {"agree": 4, "disagree": 0}, "on_each_pair's_order": {"agree": 6, "disagree": 0}, "mean_difference": -0.01, "mean_absolute_difference_as_percent_of_the_mean_size": 2.1, "mean_absolute_difference_in_changes_between_members_as_percent_of_their_mean_size": 3.6}, "ωB97M-V against r²SCAN+rVV10": {"on_each_member's_sign": {"agree": 3, "disagree": 0}, "on_each_pair's_order": {"agree": 3, "disagree": 0}, "mean_difference": 0.0733, "mean_absolute_difference_as_percent_of_the_mean_size": 4.5, "mean_absolute_difference_in_changes_between_members_as_percent_of_their_mean_size": 4.4}, "RPBE against r²SCAN+rVV10": {"on_each_member's_sign": {"agree": 4, "disagree": 0}, "on_each_pair's_order": {"agree": 6, "disagree": 0}, "mean_difference": 0.125, "mean_absolute_difference_as_percent_of_the_mean_size": 12.8, "mean_absolute_difference_in_changes_between_members_as_percent_of_their_mean_size": 23.8}}}, {"quantity": "the largest rise on the whole way from the reactants to the products, any desorption included, in eV", "methods_and_checks": [{"for": ["HfF₄(100)", "LiF(100)", "fluorinated wurtzite ZnO(10-10), with 11.9 F per nm²"], "about": "A model of a step in thermal atomic layer etching. Materials and reagents are varied systematically, so this pair needn't be a known or workable etch. A star marks what is bound to the surface. Each gas is the one written molecule, though some would condense or form dimers, as those of Al and Ga do strongly. Plane-wave PAW DFT on slabs in the DFT code, with no zero-point terms. A learned potential proposed the structures, r²SCAN+rVV10 converged them, and any other method is a single point on those. This sort missed our check against the temperatures at which chlorosilanes begin to exchange Cl for F on fluoride powders, which tests only an order. Over 14 cases, the path's highest point over the free reagent in r²SCAN+rVV10 put 16 of 22 like pairs (73%) in the measured order, where the mark was 75% and chance gives 50%. No other reagent or sort of surface was tested. Si(CH₃)₄, which doesn't react, lay above SiCl₄ on 5 of the 5 fluorides that have both values, where the mark was 5 of 6. No single step's measured barrier was found. RPBE has no dispersion term, so can put a state that dispersion binds, as it does a large adsorbed molecule, far too high. The methods' agreement is therefore also counted without it. A search with twice the effort and another seed led DFT to a highest saddle or a product over 0.1 eV lower in 8 of 28 repeated cases (by up to 1.19 eV), and to another sort of outcome in 3. On bare oxides alone, it found a lower one in 4 of 7. "}, {"for": ["α-cristobalite SiO₂(101) with 4.9 F per nm²"], "about": "A model of a step in thermal atomic layer etching. Materials and reagents are varied systematically, so this pair needn't be a known or workable etch. A star marks what is bound to the surface. Each gas is the one written molecule, though some would condense or form dimers, as those of Al and Ga do strongly. Plane-wave PAW DFT on slabs in the DFT code, with no zero-point terms. A learned potential proposed the structures, r²SCAN+rVV10 converged them, and any other method is a single point on those. This sort missed our check against the temperatures at which chlorosilanes begin to exchange Cl for F on fluoride powders, which tests only an order. Over 14 cases, the path's highest point over the free reagent in r²SCAN+rVV10 put 16 of 22 like pairs (73%) in the measured order, where the mark was 75% and chance gives 50%. No other reagent or sort of surface was tested. Si(CH₃)₄, which doesn't react, lay above SiCl₄ on 5 of the 5 fluorides that have both values, where the mark was 5 of 6. No single step's measured barrier was found. RPBE has no dispersion term, so can put a state that dispersion binds, as it does a large adsorbed molecule, far too high. The methods' agreement is therefore also counted without it. A value “on a cluster” is a hybrid's on the slab, corrected to the named method on a cluster that is cut from it, and so isn't independent of that hybrid's. A search with twice the effort and another seed led DFT to a highest saddle or a product over 0.1 eV lower in 8 of 28 repeated cases (by up to 1.19 eV), and to another sort of outcome in 3. On bare oxides alone, it found a lower one in 4 of 7. "}], "members": [{"member": "HfF₄(100)", "note": "F* + Sn(CH₃)₄ → CH₃* + SnF(CH₃)₃. Sn goes to a terminal F of the same Hf atom. In r²SCAN+rVV10 this path's own products lie 1.4 eV above the saddle. In r²SCAN+rVV10 it is the leaving molecule's desorption (with any later settling of the surface), after the exchange, from the most strongly bound state that a separate search found, into which no path was calculated. Along the path alone it's 1.81 eV.", "r²SCAN+rVV10": 1.99, "HSE06-D3(BJ)": 1.91, "rev-vdW-DF2": 1.68, "RPBE": 1.24, "ωB97M-V": 2.04}, {"member": "LiF(100)", "note": "F* + Sn(CH₃)₄ → CH₃* + SnF(CH₃)₃. Sn goes to a bridging F of the same Li atom. A learned potential found a lower route with no saddle. In r²SCAN+rVV10 this path's own products lie 0.1 eV above the saddle. Its own record lists a doubt.", "r²SCAN+rVV10": 2.84, "HSE06-D3(BJ)": 3.07, "rev-vdW-DF2": 2.75, "RPBE": 2.98, "ωB97M-V": 2.84}, {"member": "fluorinated wurtzite ZnO(10-10), with 11.9 F per nm²", "note": "F* + Sn(CH₃)₄ → CH₃* + SnF(CH₃)₃. Sn goes to a bridging F of the same Zn atom. In r²SCAN+rVV10 this path's own products lie 0.3 eV above the saddle. It's on the prepared surface, which can rebuild to a lower form. Its path ends far above the lowest product."}, {"member": "α-cristobalite SiO₂(101) with 4.9 F per nm²", "note": "F* + Sn(CH₃)₄ → CH₃* + SnF(CH₃)₃. Sn goes to a terminal F of the same Si atom.", "r²SCAN+rVV10": 1.77, "CCSD(T) on a cluster": 2.02, "HSE06-D3(BJ)": 1.87, "rev-vdW-DF2": 1.72, "RPBE": 2.28, "ωB97M-V": 1.83}], "agreement": {"margin": 0.03, "all methods but RPBE and CCSD(T) on a cluster": {"on_each_member's_sign": {"agree": 3, "disagree": 0}, "on_each_pair's_order": {"agree": 2, "disagree": 1}}, "all methods": {"on_each_member's_sign": {"agree": 3, "disagree": 0}, "on_each_pair's_order": {"agree": 2, "disagree": 1}}, "HSE06-D3(BJ) against r²SCAN+rVV10": {"on_each_member's_sign": {"agree": 3, "disagree": 0}, "on_each_pair's_order": {"agree": 3, "disagree": 0}, "mean_difference": 0.0833, "mean_absolute_difference_as_percent_of_the_mean_size": 6.2, "mean_absolute_difference_in_changes_between_members_as_percent_of_their_mean_size": 29.0}, "rev-vdW-DF2 against r²SCAN+rVV10": {"on_each_member's_sign": {"agree": 3, "disagree": 0}, "on_each_pair's_order": {"agree": 2, "disagree": 1}, "mean_difference": -0.15, "mean_absolute_difference_as_percent_of_the_mean_size": 6.8, "mean_absolute_difference_in_changes_between_members_as_percent_of_their_mean_size": 24.3}, "ωB97M-V against r²SCAN+rVV10": {"on_each_member's_sign": {"agree": 3, "disagree": 0}, "on_each_pair's_order": {"agree": 3, "disagree": 0}, "mean_difference": 0.0367, "mean_absolute_difference_as_percent_of_the_mean_size": 1.7, "mean_absolute_difference_in_changes_between_members_as_percent_of_their_mean_size": 5.6}, "RPBE against r²SCAN+rVV10": {"on_each_member's_sign": {"agree": 3, "disagree": 0}, "on_each_pair's_order": {"agree": 2, "disagree": 1}, "mean_difference": -0.0333, "mean_absolute_difference_as_percent_of_the_mean_size": 21.2, "mean_absolute_difference_in_changes_between_members_as_percent_of_their_mean_size": 117.8}}}, {"quantity": "the saddle's energy from the gas, in eV", "methods_and_checks": [{"for": ["HfF₄(100)", "LiF(100)", "fluorinated wurtzite ZnO(10-10), with 11.9 F per nm²"], "about": "A model of a step in thermal atomic layer etching. Materials and reagents are varied systematically, so this pair needn't be a known or workable etch. A star marks what is bound to the surface. Each gas is the one written molecule, though some would condense or form dimers, as those of Al and Ga do strongly. Plane-wave PAW DFT on slabs in the DFT code, with no zero-point terms. A learned potential proposed the structures, r²SCAN+rVV10 converged them, and any other method is a single point on those. This sort missed our check against the temperatures at which chlorosilanes begin to exchange Cl for F on fluoride powders, which tests only an order. Over 14 cases, the path's highest point over the free reagent in r²SCAN+rVV10 put 16 of 22 like pairs (73%) in the measured order, where the mark was 75% and chance gives 50%. No other reagent or sort of surface was tested. Si(CH₃)₄, which doesn't react, lay above SiCl₄ on 5 of the 5 fluorides that have both values, where the mark was 5 of 6. No single step's measured barrier was found. RPBE has no dispersion term, so can put a state that dispersion binds, as it does a large adsorbed molecule, far too high. The methods' agreement is therefore also counted without it. A search with twice the effort and another seed led DFT to a highest saddle or a product over 0.1 eV lower in 8 of 28 repeated cases (by up to 1.19 eV), and to another sort of outcome in 3. On bare oxides alone, it found a lower one in 4 of 7. "}, {"for": ["α-cristobalite SiO₂(101) with 4.9 F per nm²"], "about": "A model of a step in thermal atomic layer etching. Materials and reagents are varied systematically, so this pair needn't be a known or workable etch. A star marks what is bound to the surface. Each gas is the one written molecule, though some would condense or form dimers, as those of Al and Ga do strongly. Plane-wave PAW DFT on slabs in the DFT code, with no zero-point terms. A learned potential proposed the structures, r²SCAN+rVV10 converged them, and any other method is a single point on those. This sort missed our check against the temperatures at which chlorosilanes begin to exchange Cl for F on fluoride powders, which tests only an order. Over 14 cases, the path's highest point over the free reagent in r²SCAN+rVV10 put 16 of 22 like pairs (73%) in the measured order, where the mark was 75% and chance gives 50%. No other reagent or sort of surface was tested. Si(CH₃)₄, which doesn't react, lay above SiCl₄ on 5 of the 5 fluorides that have both values, where the mark was 5 of 6. No single step's measured barrier was found. RPBE has no dispersion term, so can put a state that dispersion binds, as it does a large adsorbed molecule, far too high. The methods' agreement is therefore also counted without it. A value “on a cluster” is a hybrid's on the slab, corrected to the named method on a cluster that is cut from it, and so isn't independent of that hybrid's. A search with twice the effort and another seed led DFT to a highest saddle or a product over 0.1 eV lower in 8 of 28 repeated cases (by up to 1.19 eV), and to another sort of outcome in 3. On bare oxides alone, it found a lower one in 4 of 7. "}], "members": [{"member": "HfF₄(100)", "note": "F* + Sn(CH₃)₄ → CH₃* + SnF(CH₃)₃. Sn goes to a terminal F of the same Hf atom. In r²SCAN+rVV10 this path's own products lie 1.4 eV above the saddle.", "r²SCAN+rVV10": -0.2, "HSE06-D3(BJ)": -0.1, "rev-vdW-DF2": 0.05, "RPBE": 1.13, "ωB97M-V": -0.16}, {"member": "LiF(100)", "note": "F* + Sn(CH₃)₄ → CH₃* + SnF(CH₃)₃. Sn goes to a bridging F of the same Li atom. A learned potential found a lower route with no saddle. In r²SCAN+rVV10 this path's own products lie 0.1 eV above the saddle. Its own record lists a doubt.", "r²SCAN+rVV10": 2.32, "HSE06-D3(BJ)": 2.21, "rev-vdW-DF2": 2.4, "RPBE": 2.98, "ωB97M-V": 2.47}, {"member": "fluorinated wurtzite ZnO(10-10), with 11.9 F per nm²", "note": "F* + Sn(CH₃)₄ → CH₃* + SnF(CH₃)₃. Sn goes to a bridging F of the same Zn atom. In r²SCAN+rVV10 this path's own products lie 0.3 eV above the saddle. It's on the prepared surface, which can rebuild to a lower form. Its own record lists a doubt.", "r²SCAN+rVV10": 0.19, "HSE06-D3(BJ)": 0.39, "rev-vdW-DF2": 0.4, "RPBE": 1.68}, {"member": "α-cristobalite SiO₂(101) with 4.9 F per nm²", "note": "F* + Sn(CH₃)₄ → CH₃* + SnF(CH₃)₃. Sn goes to a terminal F of the same Si atom.", "r²SCAN+rVV10": 1.35, "CCSD(T) on a cluster": 1.61, "HSE06-D3(BJ)": 1.41, "rev-vdW-DF2": 1.38, "RPBE": 2.28, "ωB97M-V": 1.4}], "agreement": {"margin": 0.03, "all methods but RPBE and CCSD(T) on a cluster": {"on_each_member's_sign": {"agree": 3, "disagree": 1}, "on_each_pair's_order": {"agree": 6, "disagree": 0}}, "all methods": {"on_each_member's_sign": {"agree": 3, "disagree": 1}, "on_each_pair's_order": {"agree": 6, "disagree": 0}}, "HSE06-D3(BJ) against r²SCAN+rVV10": {"on_each_member's_sign": {"agree": 4, "disagree": 0}, "on_each_pair's_order": {"agree": 6, "disagree": 0}, "mean_difference": 0.0625, "mean_absolute_difference_as_percent_of_the_mean_size": 11.6, "mean_absolute_difference_in_changes_between_members_as_percent_of_their_mean_size": 11.1}, "rev-vdW-DF2 against r²SCAN+rVV10": {"on_each_member's_sign": {"agree": 3, "disagree": 1}, "on_each_pair's_order": {"agree": 6, "disagree": 0}, "mean_difference": 0.142, "mean_absolute_difference_as_percent_of_the_mean_size": 14.0, "mean_absolute_difference_in_changes_between_members_as_percent_of_their_mean_size": 9.1}, "ωB97M-V against r²SCAN+rVV10": {"on_each_member's_sign": {"agree": 3, "disagree": 0}, "on_each_pair's_order": {"agree": 3, "disagree": 0}, "mean_difference": 0.08, "mean_absolute_difference_as_percent_of_the_mean_size": 6.2, "mean_absolute_difference_in_changes_between_members_as_percent_of_their_mean_size": 4.4}, "RPBE against r²SCAN+rVV10": {"on_each_member's_sign": {"agree": 3, "disagree": 1}, "on_each_pair's_order": {"agree": 6, "disagree": 0}, "mean_difference": 1.1, "mean_absolute_difference_as_percent_of_the_mean_size": 108.6, "mean_absolute_difference_in_changes_between_members_as_percent_of_their_mean_size": 33.1}}}, {"quantity": "the adsorption energy, in eV", "methods_and_checks": [{"for": ["HfF₄(100)", "LiF(100)", "fluorinated wurtzite ZnO(10-10), with 11.9 F per nm²"], "about": "A model of a step in thermal atomic layer etching. Materials and reagents are varied systematically, so this pair needn't be a known or workable etch. A star marks what is bound to the surface. Each gas is the one written molecule, though some would condense or form dimers, as those of Al and Ga do strongly. Plane-wave PAW DFT on slabs in the DFT code, with no zero-point terms. A learned potential proposed the structures, r²SCAN+rVV10 converged them, and any other method is a single point on those. This sort missed our check against the temperatures at which chlorosilanes begin to exchange Cl for F on fluoride powders, which tests only an order. Over 14 cases, the path's highest point over the free reagent in r²SCAN+rVV10 put 16 of 22 like pairs (73%) in the measured order, where the mark was 75% and chance gives 50%. No other reagent or sort of surface was tested. Si(CH₃)₄, which doesn't react, lay above SiCl₄ on 5 of the 5 fluorides that have both values, where the mark was 5 of 6. No single step's measured barrier was found. RPBE has no dispersion term, so can put a state that dispersion binds, as it does a large adsorbed molecule, far too high. The methods' agreement is therefore also counted without it. A search with twice the effort and another seed led DFT to a highest saddle or a product over 0.1 eV lower in 8 of 28 repeated cases (by up to 1.19 eV), and to another sort of outcome in 3. On bare oxides alone, it found a lower one in 4 of 7. "}, {"for": ["α-cristobalite SiO₂(101) with 4.9 F per nm²"], "about": "A model of a step in thermal atomic layer etching. Materials and reagents are varied systematically, so this pair needn't be a known or workable etch. A star marks what is bound to the surface. Each gas is the one written molecule, though some would condense or form dimers, as those of Al and Ga do strongly. Plane-wave PAW DFT on slabs in the DFT code, with no zero-point terms. A learned potential proposed the structures, r²SCAN+rVV10 converged them, and any other method is a single point on those. This sort missed our check against the temperatures at which chlorosilanes begin to exchange Cl for F on fluoride powders, which tests only an order. Over 14 cases, the path's highest point over the free reagent in r²SCAN+rVV10 put 16 of 22 like pairs (73%) in the measured order, where the mark was 75% and chance gives 50%. No other reagent or sort of surface was tested. Si(CH₃)₄, which doesn't react, lay above SiCl₄ on 5 of the 5 fluorides that have both values, where the mark was 5 of 6. No single step's measured barrier was found. RPBE has no dispersion term, so can put a state that dispersion binds, as it does a large adsorbed molecule, far too high. The methods' agreement is therefore also counted without it. A value “on a cluster” is a hybrid's on the slab, corrected to the named method on a cluster that is cut from it, and so isn't independent of that hybrid's. A search with twice the effort and another seed led DFT to a highest saddle or a product over 0.1 eV lower in 8 of 28 repeated cases (by up to 1.19 eV), and to another sort of outcome in 3. On bare oxides alone, it found a lower one in 4 of 7. "}], "members": [{"member": "HfF₄(100)", "note": "F* + Sn(CH₃)₄ → CH₃* + SnF(CH₃)₃.", "r²SCAN+rVV10": -0.64, "HSE06-D3(BJ)": -0.53, "rev-vdW-DF2": -0.37, "RPBE": 0.79, "ωB97M-V": -0.63}, {"member": "LiF(100)", "note": "F* + Sn(CH₃)₄ → CH₃* + SnF(CH₃)₃. Its own record lists a doubt.", "r²SCAN+rVV10": -0.38, "HSE06-D3(BJ)": -0.64, "rev-vdW-DF2": -0.28, "RPBE": 0.29, "ωB97M-V": -0.36}, {"member": "fluorinated wurtzite ZnO(10-10), with 11.9 F per nm²", "note": "F* + Sn(CH₃)₄ → CH₃* + SnF(CH₃)₃. It's on the prepared surface, which can rebuild to a lower form. Its own record lists a doubt.", "r²SCAN+rVV10": -0.54, "HSE06-D3(BJ)": -0.54, "rev-vdW-DF2": -0.37, "RPBE": 0.49}, {"member": "α-cristobalite SiO₂(101) with 4.9 F per nm²", "note": "F* + Sn(CH₃)₄ → CH₃* + SnF(CH₃)₃.", "r²SCAN+rVV10": -0.42, "CCSD(T) on a cluster": -0.42, "HSE06-D3(BJ)": -0.46, "rev-vdW-DF2": -0.33, "RPBE": 0.36, "ωB97M-V": -0.43}], "agreement": {"margin": 0.03, "all methods but RPBE and CCSD(T) on a cluster": {"on_each_member's_sign": {"agree": 4, "disagree": 0}, "on_each_pair's_order": {"agree": 2, "disagree": 3, "too_close_to_tell": 1}}, "all methods": {"on_each_member's_sign": {"agree": 0, "disagree": 4}, "on_each_pair's_order": {"agree": 0, "disagree": 6}}, "HSE06-D3(BJ) against r²SCAN+rVV10": {"on_each_member's_sign": {"agree": 4, "disagree": 0}, "on_each_pair's_order": {"agree": 2, "disagree": 3, "too_close_to_tell": 1}, "mean_difference": -0.0475, "mean_absolute_difference_as_percent_of_the_mean_size": 20.7, "mean_absolute_difference_in_changes_between_members_as_percent_of_their_mean_size": 127.8}, "rev-vdW-DF2 against r²SCAN+rVV10": {"on_each_member's_sign": {"agree": 4, "disagree": 0}, "on_each_pair's_order": {"agree": 5, "disagree": 0, "too_close_to_tell": 1}, "mean_difference": 0.158, "mean_absolute_difference_as_percent_of_the_mean_size": 31.8, "mean_absolute_difference_in_changes_between_members_as_percent_of_their_mean_size": 67.8}, "ωB97M-V against r²SCAN+rVV10": {"on_each_member's_sign": {"agree": 3, "disagree": 0}, "on_each_pair's_order": {"agree": 3, "disagree": 0}, "mean_difference": 0.00667, "mean_absolute_difference_as_percent_of_the_mean_size": 2.8, "mean_absolute_difference_in_changes_between_members_as_percent_of_their_mean_size": 11.5}, "RPBE against r²SCAN+rVV10": {"on_each_member's_sign": {"agree": 0, "disagree": 4}, "on_each_pair's_order": {"agree": 0, "disagree": 6}, "mean_difference": 0.978, "mean_absolute_difference_as_percent_of_the_mean_size": 197.5, "mean_absolute_difference_in_changes_between_members_as_percent_of_their_mean_size": 281.1}}}, {"quantity": "the reaction energy, in eV", "methods_and_checks": [{"for": ["HfF₄(100)", "LiF(100)", "fluorinated wurtzite ZnO(10-10), with 11.9 F per nm²"], "about": "A model of a step in thermal atomic layer etching. Materials and reagents are varied systematically, so this pair needn't be a known or workable etch. A star marks what is bound to the surface. Each gas is the one written molecule, though some would condense or form dimers, as those of Al and Ga do strongly. Plane-wave PAW DFT on slabs in the DFT code, with no zero-point terms. A learned potential proposed the structures, r²SCAN+rVV10 converged them, and any other method is a single point on those. This sort missed our check against the temperatures at which chlorosilanes begin to exchange Cl for F on fluoride powders, which tests only an order. Over 14 cases, the path's highest point over the free reagent in r²SCAN+rVV10 put 16 of 22 like pairs (73%) in the measured order, where the mark was 75% and chance gives 50%. No other reagent or sort of surface was tested. Si(CH₃)₄, which doesn't react, lay above SiCl₄ on 5 of the 5 fluorides that have both values, where the mark was 5 of 6. No single step's measured barrier was found. RPBE has no dispersion term, so can put a state that dispersion binds, as it does a large adsorbed molecule, far too high. The methods' agreement is therefore also counted without it. A search with twice the effort and another seed led DFT to a highest saddle or a product over 0.1 eV lower in 8 of 28 repeated cases (by up to 1.19 eV), and to another sort of outcome in 3. On bare oxides alone, it found a lower one in 4 of 7. "}, {"for": ["α-cristobalite SiO₂(101) with 4.9 F per nm²"], "about": "A model of a step in thermal atomic layer etching. Materials and reagents are varied systematically, so this pair needn't be a known or workable etch. A star marks what is bound to the surface. Each gas is the one written molecule, though some would condense or form dimers, as those of Al and Ga do strongly. Plane-wave PAW DFT on slabs in the DFT code, with no zero-point terms. A learned potential proposed the structures, r²SCAN+rVV10 converged them, and any other method is a single point on those. This sort missed our check against the temperatures at which chlorosilanes begin to exchange Cl for F on fluoride powders, which tests only an order. Over 14 cases, the path's highest point over the free reagent in r²SCAN+rVV10 put 16 of 22 like pairs (73%) in the measured order, where the mark was 75% and chance gives 50%. No other reagent or sort of surface was tested. Si(CH₃)₄, which doesn't react, lay above SiCl₄ on 5 of the 5 fluorides that have both values, where the mark was 5 of 6. No single step's measured barrier was found. RPBE has no dispersion term, so can put a state that dispersion binds, as it does a large adsorbed molecule, far too high. The methods' agreement is therefore also counted without it. A value “on a cluster” is a hybrid's on the slab, corrected to the named method on a cluster that is cut from it, and so isn't independent of that hybrid's. A search with twice the effort and another seed led DFT to a highest saddle or a product over 0.1 eV lower in 8 of 28 repeated cases (by up to 1.19 eV), and to another sort of outcome in 3. On bare oxides alone, it found a lower one in 4 of 7. "}], "members": [{"member": "HfF₄(100)", "note": "F* + Sn(CH₃)₄ → CH₃* + SnF(CH₃)₃.", "r²SCAN+rVV10": 1.16, "HSE06-D3(BJ)": 1.16, "rev-vdW-DF2": 1.18, "RPBE": 1.24, "ωB97M-V": 1.17}, {"member": "LiF(100)", "note": "F* + Sn(CH₃)₄ → CH₃* + SnF(CH₃)₃. Its own record lists a doubt.", "r²SCAN+rVV10": 2.46, "HSE06-D3(BJ)": 2.43, "rev-vdW-DF2": 2.46, "RPBE": 2.47, "ωB97M-V": 2.48}, {"member": "fluorinated wurtzite ZnO(10-10), with 11.9 F per nm²", "note": "F* + Sn(CH₃)₄ → CH₃* + SnF(CH₃)₃. It's on the prepared surface, which can rebuild to a lower form. The surface after is in the lowest form that was found with the ligand on that atom, and not the path's own. In that form the metal atom has moved by 4.5 Å, and the value includes that. In that form, 1 of the surface's own O has changed site. That state's energy includes this, on which the methods can differ much. Its own record lists a doubt.", "r²SCAN+rVV10": 0.1, "rev-vdW-DF2": 0.02, "RPBE": -0.02, "HSE06-D3(BJ)": 0.21}, {"member": "α-cristobalite SiO₂(101) with 4.9 F per nm²", "note": "F* + Sn(CH₃)₄ → CH₃* + SnF(CH₃)₃.", "r²SCAN+rVV10": 0.24, "CCSD(T) on a cluster": 0.37, "HSE06-D3(BJ)": 0.24, "rev-vdW-DF2": 0.17, "RPBE": 0.2, "ωB97M-V": 0.26}], "agreement": {"margin": 0.03, "all methods but RPBE and CCSD(T) on a cluster": {"on_each_member's_sign": {"agree": 3, "disagree": 0, "too_close_to_tell": 1}, "on_each_pair's_order": {"agree": 5, "disagree": 0, "too_close_to_tell": 1}}, "all methods": {"on_each_member's_sign": {"agree": 3, "disagree": 0, "too_close_to_tell": 1}, "on_each_pair's_order": {"agree": 5, "disagree": 0, "too_close_to_tell": 1}}, "HSE06-D3(BJ) against r²SCAN+rVV10": {"on_each_member's_sign": {"agree": 4, "disagree": 0}, "on_each_pair's_order": {"agree": 5, "disagree": 0, "too_close_to_tell": 1}, "mean_difference": 0.02, "mean_absolute_difference_as_percent_of_the_mean_size": 3.5, "mean_absolute_difference_in_changes_between_members_as_percent_of_their_mean_size": 5.2}, "rev-vdW-DF2 against r²SCAN+rVV10": {"on_each_member's_sign": {"agree": 3, "disagree": 0, "too_close_to_tell": 1}, "on_each_pair's_order": {"agree": 6, "disagree": 0}, "mean_difference": -0.0325, "mean_absolute_difference_as_percent_of_the_mean_size": 4.3, "mean_absolute_difference_in_changes_between_members_as_percent_of_their_mean_size": 4.6}, "ωB97M-V against r²SCAN+rVV10": {"on_each_member's_sign": {"agree": 3, "disagree": 0}, "on_each_pair's_order": {"agree": 3, "disagree": 0}, "mean_difference": 0.0167, "mean_absolute_difference_as_percent_of_the_mean_size": 1.3, "mean_absolute_difference_in_changes_between_members_as_percent_of_their_mean_size": 0.5}, "RPBE against r²SCAN+rVV10": {"on_each_member's_sign": {"agree": 3, "disagree": 0, "too_close_to_tell": 1}, "on_each_pair's_order": {"agree": 6, "disagree": 0}, "mean_difference": -0.0175, "mean_absolute_difference_as_percent_of_the_mean_size": 6.3, "mean_absolute_difference_in_changes_between_members_as_percent_of_their_mean_size": 8.1}}}]}